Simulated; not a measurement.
{"material": "amorphous As₄₁Ge₂₈Te₂₄Se₇", "nominal_atomic_percent": {"As": 41.0, "Ge": 28.0, "Se": 7.0, "Te": 24.0}, "how_its_cells_were_made": "A learned potential (a NEP) cooled 6 melts of about 100 atoms (starting temperature 1200 K) at 0.7 K/ps, under 0.3 GPa, and another, PET-MAD, annealed them. VASP, in r²SCAN+rVV10 without spin, then relaxed each glass's atoms and volume at 0 K. The melts were cooled under a load, which was chosen to bring six trial glasses near their measured densities. So fast a quench leaves more disorder than a real glass has, and the composition may really crystallise or unmix.", "cell": "Number 2 of 6. One cell's values scatter about the glass's.", "atoms_in_the_cell": {"As": 42, "Ge": 29, "Se": 7, "Te": 25}, "structure": {"method": "A learned potential's quench, last relaxed in r²SCAN+rVV10 by our DFT code.", "cubic_cell_side_angstrom": 14.162, "positions_angstrom": {"As": [[10.25, 6.12, 5.56], [13.6, 6.73, 7.09], [13.45, 2.56, 2.79], [10.06, 9.16, 11.56], [6.67, 5.15, 0.64], [1.33, 7.72, 8.28], [1.72, 6.33, 12.78], [11.27, 2.35, 12.8], [3.43, 7.94, 5.38], [8.33, 3.34, 0.73], [2.8, 8.53, 12.36], [0.38, 11.6, 3.75], [1.23, 9.94, 13.72], [10.78, 2.49, 4.97], [7.15, 6.42, 12.67], [6.33, 10.58, 4.4], [3.48, 9.49, 1.67], [4.48, 13.74, 6.17], [2.69, 0.61, 9.51], [3.08, 10.64, 9.0], [8.5, 10.9, 10.78], [12.8, 3.95, 4.8], [11.73, 10.57, 12.8], [9.46, 8.47, 5.15], [8.48, 4.81, 4.47], [4.49, 7.99, 14.11], [10.91, 11.05, 4.71], [3.13, 6.0, 0.62], [8.46, 8.62, 2.93], [1.59, 6.69, 4.25], [11.0, 2.39, 2.49], [3.71, 12.72, 2.72], [4.12, 11.66, 4.93], [12.6, 0.79, 5.6], [8.92, 2.98, 12.53], [13.61, 7.8, 4.87], [10.18, 4.63, 1.76], [1.56, 13.73, 3.35], [0.77, 11.43, 9.67], [11.99, 6.11, 3.8], [11.41, 6.33, 12.6], [5.72, 9.5, 8.78]], "Ge": [[9.23, 5.33, 11.88], [11.54, 0.45, 7.88], [4.95, 8.69, 3.46], [2.19, 9.55, 6.91], [11.79, 3.3, 10.48], [4.58, 1.27, 10.94], [8.94, 11.13, 1.34], [12.46, 12.86, 4.2], [0.46, 11.11, 6.12], [8.32, 13.87, 3.51], [3.16, 6.07, 7.81], [11.58, 12.95, 11.79], [10.36, 3.94, 8.49], [12.24, 10.65, 6.77], [6.02, 2.81, 7.27], [1.9, 7.63, 1.99], [4.04, 4.11, 6.34], [3.51, 5.18, 11.38], [1.67, 13.22, 11.16], [4.86, 0.75, 2.58], [10.0, 0.19, 1.66], [8.59, 8.31, 13.43], [7.25, 0.51, 7.09], [11.78, 4.42, 14.02], [6.76, 6.77, 3.71], [2.18, 0.25, 5.64], [3.93, 12.93, 8.44], [4.76, 3.29, 0.27], [5.55, 13.4, 12.2]], "Se": [[8.94, 5.63, 9.56], [7.13, 9.97, 0.13], [0.73, 13.23, 7.21], [3.35, 12.4, 12.66], [14.08, 8.36, 0.88], [7.64, 4.6, 6.75], [6.91, 12.29, 2.37]], "Te": [[3.07, 2.55, 2.17], [6.14, 3.17, 9.92], [6.12, 9.93, 11.35], [9.23, 13.35, 13.48], [3.0, 2.75, 12.56], [13.42, 1.74, 9.17], [10.28, 7.8, 1.24], [6.84, 1.83, 3.98], [13.99, 13.87, 12.87], [13.88, 9.61, 11.5], [6.45, 13.05, 9.12], [1.88, 4.37, 9.44], [6.99, 8.04, 6.07], [11.84, 8.41, 8.09], [4.72, 4.93, 3.96], [11.45, 12.14, 8.8], [14.14, 4.35, 0.97], [1.75, 2.79, 5.94], [13.18, 5.52, 10.78], [5.21, 6.93, 9.28], [9.06, 12.77, 5.78], [12.21, 13.09, 1.65], [9.25, 1.38, 8.9], [6.1, 0.92, 0.27], [8.36, 9.72, 8.44]]}}, "density": {"method": "The volume that VASP's r²SCAN+rVV10 gave after the learned potential's quench.", "known_error": "It was about 4% under the measured density in 32 chalcogenide glasses and films.", "g_per_cm3": 5.26}, "thermal_conductivity": {"method": "Calculated by the harmonic theory of Allen and Feldman, in r²SCAN+rVV10 without spin, by our plane-wave PAW DFT code. That relaxed the cell's atoms again at its volume, to 0.003 eV/Å, and found its force constants by perturbation theory, at 300 eV and Γ. They were interpolated to 4×4×4 wavevectors. The long-ranged forces of the Born charges are left out in this cell, where the filled and empty levels at that k-point, which may be a defect's, lie within 0.5 eV, and the levels there are smeared by 0.05 eV. A mode's diffusivity sums its couplings to the others by the heat flux, and we gave that sum's delta function a Gaussian's standard deviation of 0.4 meV, which is four spacings of the lower half of the modes. The modes have Bose–Einstein statistics, and the structure is frozen at every temperature. Anharmonicity, the long free paths of sound waves, any electrons' heat and a film's interfaces are left out.", "known_error": "It usually reads low, and it failed its check on changes. For about 35 chalcogenide glasses and films at room temperature, it gave a median of about 0.75 of the measured value, and 0.6 to 1.15 for eight in ten. Most bulk selenides read about 0.7, as did Ge₂Sb₂Te₅, the best-measured film, while one laboratory's films and two Te-rich glasses mostly read high. It followed the changes among bulk Ge–Ga–Se glasses, but among like tellurides it did worse than assuming none. Other temperatures are unchecked, and many such glasses soften or crystallise below 600 K.", "at_300_k_w_per_m_k": 0.171, "along_x_y_and_z_at_300_k_w_per_m_k": [0.184, 0.168, 0.162], "by_temperature_w_per_m_k": {"100 K": 0.155, "150 K": 0.164, "200 K": 0.168, "250 K": 0.17, "300 K": 0.171, "400 K": 0.172, "500 K": 0.173, "600 K": 0.173}}, "run_times": ["r²SCAN+rVV10 relaxation, perturbation theory and Allen–Feldman sums in our DFT code (103 atoms): 981 s on 16 vCPUs (AMD EPYC)."]}